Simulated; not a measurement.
{"formula": "Sr2B2O5", "space_group": "P-1", "property": "infrared spectrum", "method": {"name": "r²SCAN, from the harmonic vibrations at Γ and the Born charges", "program": "dft", "known_error": "In our tests of r²SCAN on 200 measured infrared and Raman lines of 41 crystals, half of the frequencies were within 1.6% and nine in ten within 7%, soft ones worst, but no intensity was compared with a measurement."}, "notes": ["By symmetry, the optical modes are 27Ag, seen in Raman spectra alone; and 24Au, seen in infrared spectra alone.", "Only a few kinds of bond are examined in naming a mode's motion, so it may also stretch others.", "The lines are at their harmonic, transverse frequencies. Stability away from Γ wasn't calculated. Intensities are areas, averaged over directions and for a mole of the formula as it's written. A relative one has the largest as 100, and is null where symmetry forbids the line. Only the main shares of the kinetic energy are given.", "The remaining notes are on the crystal's structure and ground state.", "The gap in r²SCAN is typically 20 to 30% too narrow, by our tests."], "caution": "Some of these results are doubtful; see the notes after them.", "structure": {"cell": {"a": 3.87, "b": 6.471, "c": 10.507, "alpha": 106.22, "beta": 90.53, "gamma": 91.65}, "sites": [["Sr", "2i", 0.2194, 0.3324, 0.0831], ["Sr", "2i", 0.2524, 0.7647, 0.6111], ["B", "2i", 0.3284, 0.3449, 0.6708], ["B", "2i", 0.3288, 0.8753, 0.1959], ["O", "2i", 0.2185, 0.0802, 0.2209], ["O", "2i", 0.2487, 0.3305, 0.5423], ["O", "2i", 0.2721, 0.5257, 0.7701], ["O", "2i", 0.2893, 0.7223, 0.078], ["O", "2i", 0.4919, 0.1642, 0.6939]], "relaxed_in": "r²SCAN", "starting_structure": "a guess, made by putting other elements into another crystal's structure, and relaxing or resizing it with learned potentials"}, "values": {"infrared_active_lines": 24, "strongest_line_cm-1": 1346, "its_intensity_km_per_mol": 2413, "total_intensity_km_per_mol": 6592, "highest_polar_longitudinal_frequency_cm-1": 1479, "lines": [{"frequency_cm-1": 75, "symmetry": "Ag", "relative_intensity": null, "raman_active": true, "kinetic_energy": "Sr 63%, O 31%"}, {"frequency_cm-1": 81, "symmetry": "Au", "relative_intensity": 0, "raman_active": false, "kinetic_energy": "Sr 77%, O 23%"}, {"frequency_cm-1": 100, "symmetry": "Ag", "relative_intensity": null, "raman_active": true, "kinetic_energy": "Sr 81%, O 17%"}, {"frequency_cm-1": 107, "symmetry": "Ag", "relative_intensity": null, "raman_active": true, "kinetic_energy": "Sr 82%, O 15%"}, {"frequency_cm-1": 112, "symmetry": "Au", "relative_intensity": 0, "raman_active": false, "kinetic_energy": "Sr 93%"}, {"frequency_cm-1": 114, "symmetry": "Ag", "relative_intensity": null, "raman_active": true, "kinetic_energy": "Sr 83%"}, {"frequency_cm-1": 130, "symmetry": "Ag", "relative_intensity": null, "raman_active": true, "kinetic_energy": "Sr 63%, O 33%"}, {"frequency_cm-1": 141, "symmetry": "Ag", "relative_intensity": null, "raman_active": true, "kinetic_energy": "O 70%, Sr 17%"}, {"frequency_cm-1": 146, "symmetry": "Au", "relative_intensity": 3, "raman_active": false, "kinetic_energy": "O 69%, Sr 22%"}, {"frequency_cm-1": 166, "symmetry": "Ag", "relative_intensity": null, "raman_active": true, "kinetic_energy": "Sr 88%"}, {"frequency_cm-1": 167, "symmetry": "Au", "relative_intensity": 5, "raman_active": false, "kinetic_energy": "O 73%, Sr 18%"}, {"frequency_cm-1": 177, "symmetry": "Ag", "relative_intensity": null, "raman_active": true, "kinetic_energy": "O 71%, Sr 17%"}, {"frequency_cm-1": 179, "symmetry": "Au", "relative_intensity": 0, "raman_active": false, "kinetic_energy": "Sr 83%, O 15%"}, {"frequency_cm-1": 203, "symmetry": "Au", "relative_intensity": 11, "raman_active": false, "kinetic_energy": "O 67%, Sr 25%"}, {"frequency_cm-1": 205, "symmetry": "Ag", "relative_intensity": null, "raman_active": true, "kinetic_energy": "O 57%, Sr 39%"}, {"frequency_cm-1": 216, "symmetry": "Au", "relative_intensity": 12, "raman_active": false, "kinetic_energy": "O 66%, Sr 28%"}, {"frequency_cm-1": 225, "symmetry": "Ag", "relative_intensity": null, "raman_active": true, "kinetic_energy": "O 72%, Sr 19%"}, {"frequency_cm-1": 241, "symmetry": "Ag", "relative_intensity": null, "raman_active": true, "kinetic_energy": "O 88%"}, {"frequency_cm-1": 242, "symmetry": "Au", "relative_intensity": 3, "raman_active": false, "kinetic_energy": "O 76%, Sr 17%"}, {"frequency_cm-1": 242, "symmetry": "Ag", "relative_intensity": null, "raman_active": true, "kinetic_energy": "O 82%"}, {"frequency_cm-1": 244, "symmetry": "Au", "relative_intensity": 10, "raman_active": false, "kinetic_energy": "O 80%, Sr 15%"}, {"frequency_cm-1": 250, "symmetry": "Au", "relative_intensity": 5, "raman_active": false, "kinetic_energy": "O 81%"}, {"frequency_cm-1": 262, "symmetry": "Ag", "relative_intensity": null, "raman_active": true, "kinetic_energy": "O 79%"}, {"frequency_cm-1": 266, "symmetry": "Au", "relative_intensity": 0, "raman_active": false, "kinetic_energy": "O 86%"}, {"frequency_cm-1": 271, "symmetry": "Ag", "relative_intensity": null, "raman_active": true, "kinetic_energy": "O 88%", "motion": "bends B₂O₅ groups"}, {"frequency_cm-1": 279, "symmetry": "Au", "relative_intensity": 1, "raman_active": false, "kinetic_energy": "O 85%", "motion": "bends B₂O₅ groups"}, {"frequency_cm-1": 290, "symmetry": "Ag", "relative_intensity": null, "raman_active": true, "kinetic_energy": "O 81%"}, {"frequency_cm-1": 430, "symmetry": "Au", "relative_intensity": 0, "raman_active": false, "kinetic_energy": "O 90%", "motion": "bends B₂O₅ groups"}, {"frequency_cm-1": 432, "symmetry": "Ag", "relative_intensity": null, "raman_active": true, "kinetic_energy": "O 91%", "motion": "bends B₂O₅ groups"}, {"frequency_cm-1": 461, "symmetry": "Ag", "relative_intensity": null, "raman_active": true, "kinetic_energy": "O 84%", "motion": "bends B₂O₅ groups"}, {"frequency_cm-1": 466, "symmetry": "Au", "relative_intensity": 0, "raman_active": false, "kinetic_energy": "O 82%, B 18%", "motion": "bends B₂O₅ groups"}, {"frequency_cm-1": 611, "symmetry": "Au", "relative_intensity": 7, "raman_active": false, "kinetic_energy": "O 82%, B 18%", "motion": "bends B₂O₅ groups"}, {"frequency_cm-1": 619, "symmetry": "Ag", "relative_intensity": null, "raman_active": true, "kinetic_energy": "O 83%, B 17%", "motion": "bends B₂O₅ groups"}, {"frequency_cm-1": 652, "symmetry": "Ag", "relative_intensity": null, "raman_active": true, "kinetic_energy": "O 90%", "motion": "bends B₂O₅ groups"}, {"frequency_cm-1": 656, "symmetry": "Au", "relative_intensity": 2, "raman_active": false, "kinetic_energy": "O 89%", "motion": "bends B₂O₅ groups"}, {"frequency_cm-1": 723, "symmetry": "Au", "relative_intensity": 10, "raman_active": false, "kinetic_energy": "B 76%, O 24%", "motion": "bends B₂O₅ groups"}, {"frequency_cm-1": 725, "symmetry": "Ag", "relative_intensity": null, "raman_active": true, "kinetic_energy": "B 75%, O 24%", "motion": "bends B₂O₅ groups"}, {"frequency_cm-1": 736, "symmetry": "Au", "relative_intensity": 0, "raman_active": false, "kinetic_energy": "B 84%, O 16%", "motion": "bends B₂O₅ groups"}, {"frequency_cm-1": 736, "symmetry": "Ag", "relative_intensity": null, "raman_active": true, "kinetic_energy": "B 84%, O 16%", "motion": "bends B₂O₅ groups"}, {"frequency_cm-1": 801, "symmetry": "Au", "relative_intensity": 0, "raman_active": false, "kinetic_energy": "O 80%, B 20%", "motion": "stretches B–O symmetrically"}, {"frequency_cm-1": 804, "symmetry": "Ag", "relative_intensity": null, "raman_active": true, "kinetic_energy": "O 81%, B 18%", "motion": "stretches B–O symmetrically"}, {"frequency_cm-1": 1003, "symmetry": "Ag", "relative_intensity": null, "raman_active": true, "kinetic_energy": "O 97%", "motion": "stretches B–O"}, {"frequency_cm-1": 1005, "symmetry": "Au", "relative_intensity": 2, "raman_active": false, "kinetic_energy": "O 98%", "motion": "stretches B–O"}, {"frequency_cm-1": 1137, "symmetry": "Au", "relative_intensity": 82, "raman_active": false, "kinetic_energy": "B 59%, O 41%", "motion": "stretches B–O"}, {"frequency_cm-1": 1144, "symmetry": "Ag", "relative_intensity": null, "raman_active": true, "kinetic_energy": "B 60%, O 40%", "motion": "stretches B–O"}, {"frequency_cm-1": 1253, "symmetry": "Au", "relative_intensity": 6, "raman_active": false, "kinetic_energy": "B 67%, O 33%", "motion": "stretches B–O symmetrically"}, {"frequency_cm-1": 1255, "symmetry": "Ag", "relative_intensity": null, "raman_active": true, "kinetic_energy": "B 68%, O 32%", "motion": "stretches B–O symmetrically"}, {"frequency_cm-1": 1344, "symmetry": "Ag", "relative_intensity": null, "raman_active": true, "kinetic_energy": "B 74%, O 26%", "motion": "stretches B–O antisymmetrically"}, {"frequency_cm-1": 1346, "symmetry": "Au", "relative_intensity": 100, "raman_active": false, "kinetic_energy": "B 76%, O 24%", "motion": "stretches B–O antisymmetrically"}, {"frequency_cm-1": 1397, "symmetry": "Au", "relative_intensity": 13, "raman_active": false, "kinetic_energy": "B 72%, O 28%", "motion": "stretches B–O antisymmetrically"}, {"frequency_cm-1": 1427, "symmetry": "Ag", "relative_intensity": null, "raman_active": true, "kinetic_energy": "B 73%, O 27%", "motion": "stretches B–O antisymmetrically"}]}, "ground_state": {"method": "r²SCAN", "program": "dft", "energy_above_hull_meV_per_atom": 12, "magnetic_order": "none"}, "notes_on_the_results": {"notes": ["The second strongest line, at 1137 cm⁻¹, is 82% as strong as the strongest, so a small error could make them change places.", "The Born charges, as means over directions and each element's atoms, are 2.43 for Sr, 2.05 for B and −1.79 for O. A line's dipole needn't follow from the mean Born charges, since their principal values run from 0.54 to 3.01 for B and from −2.98 to −0.71 for O.", "The remaining notes are on the crystal's structure and ground state.", "Another structure of this formula, a measured one (COD 1510800) in space group P2_1/c, lies 8 meV per atom below the crystal."]}, "run_times": {"this_property": ["r²SCAN DFPT Γ-point phonons, permittivity and Born charges with their ground state (18 atoms, 36 k-points, further k-points of its own for the field's response): 42 s on 16 vCPUs (Intel Xeon)."]}}